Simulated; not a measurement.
{"formula": "NaAlSi", "space_group": "P4/nmm", "property": "Seebeck coefficient against doping and temperature", "of": {"carriers": "holes"}, "method": {"name": "Boltzmann equation at a constant relaxation time, on r²SCAN's bands with spin–orbit coupling", "program": "The DFT code and BoltzTraP2 26.3.1", "known_error": "In our tests on six undoped semimetals at 300 K, it had the wrong sign in four, and missed the measured coefficients by 9 to 177 μV/K. In later tests with the DFT code on ScAs and WSi₂, whose bands overlap by over 1 eV, it had the right signs, and missed their small coefficients by up to 7 μV/K. Our only test on a doped crystal whose bands overlap by over 0.1 eV in r²SCAN was Cu₃SbSe₄, which is really a semiconductor, and there it missed measured coefficients by up to 340 μV/K."}, "notes": ["BoltzTraP2 interpolated the bands from 590 k-points that symmetry leaves distinct, and misses further points near the edges by about 4 meV.", "Each mass is that of one parabolic band with as many holes and the same conductivity or Seebeck coefficient. Those are of the holes alone, and count the undoped crystal's own among them.", "While one sign of carrier conducts, the coefficient depends on how the relaxation time changes with energy, and not on its length. The second set of values has scattering in proportion to the density of states, which in doped crystals missed measurements by more, nearly always falling short, and sometimes had the wrong sign. Among undoped semimetals it had the measured sign in CoSi, NbP, NbAs, TaAs and ScAs, but on r²SCAN's bands not in Fe₂VAl.", "Doping only moves the Fermi level in the static crystal's bands, which is crude at 10²¹ per cm³. Phonon drag and polarons are left out, and whether the crystal can be so doped or so heated isn't calculated."], "caution": "Some of these results are doubtful; see the notes after them.", "values": {"net_doping_per_cm3": [1e+18, 1e+19, 1e+20, 1e+21], "seebeck_coefficient_microvolt_per_K": {"300 K": [42, 42, 44, 28], "600 K": [55, 55, 59, 53], "900 K": [55, 55, 61, 65]}, "seebeck_coefficient_with_scattering_by_density_of_states_microvolt_per_K": {"300 K": [-39, -38, -22, 35], "600 K": [-55, -54, -46, 38], "900 K": [-42, -42, -38, 24]}, "seebeck_coefficient_by_axis_microvolt_per_K": {"a": {"300 K": [42, 42, 44, 28], "600 K": [54, 55, 59, 53], "900 K": [55, 56, 61, 65]}, "c": {"300 K": [49, 48, 36, -1], "600 K": [67, 67, 59, 6], "900 K": [33, 34, 39, 37]}}, "conductivity_over_relaxation_time_1e18_per_ohm_m_s": {"300 K": [52, 53, 57, 100], "600 K": [56, 56, 60, 100], "900 K": [61, 61, 64, 100]}, "conductivity_over_relaxation_time_by_axis_1e18_per_ohm_m_s": {"a": {"300 K": [77, 78, 84, 150], "600 K": [83, 84, 89, 150], "900 K": [91, 91, 96, 150]}, "c": {"300 K": [2.2, 2.2, 2.4, 2.6], "600 K": [1.7, 1.7, 1.9, 2.4], "900 K": [1.7, 1.7, 1.8, 2.3]}}, "undoped_seebeck_coefficient_microvolt_per_K": {"300 K": 42, "600 K": 55, "900 K": 55}, "undoped_seebeck_coefficient_with_scattering_by_density_of_states_microvolt_per_K": {"300 K": -40, "600 K": -55, "900 K": -42}, "undoped_seebeck_coefficient_by_axis_microvolt_per_K": {"a": {"300 K": 41, "600 K": 54, "900 K": 55}, "c": {"300 K": 49, "600 K": 68, "900 K": 33}}, "undoped_conductivity_over_relaxation_time_1e18_per_ohm_m_s": {"300 K": 52, "600 K": 56, "900 K": 61}, "undoped_conductivity_over_relaxation_time_by_axis_1e18_per_ohm_m_s": {"a": {"300 K": 77, "600 K": 83, "900 K": 91}, "c": {"300 K": 2.2, "600 K": 1.7, "900 K": 1.7}}, "undoped_carriers_of_each_sign_per_cm3": {"300 K": 2.2e+20, "600 K": 2.7e+20, "900 K": 3.3e+20}, "fermi_level_below_the_valence_band_top_eV": {"300 K": [0.07, 0.07, 0.09, 0.19], "600 K": [0.05, 0.06, 0.07, 0.19], "900 K": [0.03, 0.03, 0.05, 0.19]}, "conductivity_mass_in_electron_masses": {"300 K": [0.25, 0.25, 0.25, 0.29], "600 K": [0.27, 0.27, 0.28, 0.32], "900 K": [0.3, 0.3, 0.31, 0.34]}, "seebeck_mass_in_electron_masses": {"300 K": [1.9, 1.9, 2.0, 1.3], "600 K": [1.7, 1.7, 1.7, 1.3], "900 K": [1.5, 1.5, 1.5, 1.2]}, "highest_power_factor_over_relaxation_time_1e10_W_per_m_K2_s": {"300 K": 14, "600 K": 30, "900 K": 43}, "doping_at_that_power_factor_per_cm3": {"300 K": 4e+20, "600 K": 7e+20, "900 K": 9e+20}, "seebeck_coefficient_at_that_power_factor_microvolt_per_K": {"300 K": 44, "600 K": 60, "900 K": 67}, "overlap_of_these_bands_eV": 0.19}, "structure": {"origin_choice": 2, "cell": {"a": 4.107, "c": 7.325}, "sites": [["Na", "2c", 0.25, 0.25, 0.3628], ["Al", "2a", 0.75, 0.25, 0], ["Si", "2c", 0.25, 0.25, 0.7918]], "relaxed_in": "r²SCAN", "starting_structure": "a measured one from the Crystallography Open Database"}, "ground_state": {"method": "r²SCAN", "program": "dft", "energy_above_hull_meV_per_atom": 0, "magnetic_order": "none"}, "notes_on_the_results": {"notes": ["The undoped crystal's own electrons and holes change the coefficient by 10 μV/K or more up to 10²¹ per cm³ at 300 K, up to 10²¹ at 600 K and up to 10²¹ at 900 K, and the second set's often at heavier doping and lower temperature too. Those values hang on the overlap, and on giving electrons and holes the same relaxation time. r²SCAN can close a real gap. HSE06 gives these bands no gap.", "The bands have an overlap of 0.19 eV, against an overlap of 0.21 eV without spin–orbit coupling. A narrow gap or an overlap can change much with the method, and these results with it.", "Within 0.3 eV of their top, the valence bands have maxima at a point near k = (0.09, 0, 0) (4 valleys) and at Γ (one valley, 0.01 eV lower). Here k is in the reciprocal axes of the conventional cell. Valleys with a barrier of under 15 meV between them count as one.", "If the real crystal has a gap, even HSE06 may leave it too narrow or closed, since the structure was relaxed without one, which can move the bonds that set it.", "The undoped values hang on the overlap, and the coefficient above all on the assumption that electrons and holes have the same relaxation time. At 300, 600 and 900 K the two sets disagree even in its sign, so the bands alone don't settle it.", "The values without an axis are for grains of all orientations side by side. It can conduct under 5% as well along c as it does at best, so the coefficient there is of little use, and a few carriers of the other sign can set it.", "The highest power factor is sought among the dopings of 10¹⁷ to 10²¹ per cm³ that give the coefficient the carriers' own sign, and leave the Fermi level within 0.5 eV of the overlap. At 300, 600 and 900 K its coefficient is under 100 μV/K in size, so the carriers' own conduction of heat would leave a poor thermoelectric.", "The remaining notes are on the crystal's structure and ground state.", "The ground state's bands, in r²SCAN, touch or overlap only slightly, and that functional can close a real gap."]}, "run_times": {"this_property": ["r²SCAN+SOC single point with band energies, 4 runs (6 atoms, 392 k-points): from 8 s (bands at 107 k-points) to 15 s (bands at 258 k-points) on 16 vCPUs (AMD EPYC), summing to 40 s.", "BoltzTraP2, band interpolation and Boltzmann transport (6 atoms, 6 bands, 590 irreducible k-points): 17 s on 4 vCPUs (AMD EPYC).", "BoltzTraP2, band interpolation and search for valleys (6 atoms, 6 bands, 590 irreducible k-points): 15 s on 4 vCPUs (AMD EPYC).", "Together these used 13 vCPU-minutes."]}}